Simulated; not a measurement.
{"formula": "WNi14Zn", "space_group": "P4/mmm", "property": "orbital make-up of the electronic states", "method": {"name": "r²SCAN, with Löwdin's projections of the states", "program": "our DFT code", "known_error": "In our tests on 61 crystals, our DFT code and VASP agreed within 0.05 eV on a centre and 1 point on a share nine times in ten, but another choice of orbitals often changes a share by 10 to 60% of itself, and typically moves a centre by 0.1 eV, or by 0.3 for an early metal's d and 0.7 for a metal's p."}, "notes": ["Our DFT code projects the states on free atoms' orbitals, made orthogonal by Löwdin's method, and our own script averages over energy, so counts and shares are approximate.", "A shell's centre is the mean energy of the middle 80% of its filled states, over all its element's atoms, and its marks are the means around their 10% and 90% points. Its count includes its share of the bonds, so a formally empty shell has one too.", "In our tests against measurement (in arXiv:1505.05245 and arXiv:2007.11150), r²SCAN put the d states of Zn and Cd 1.6 to 3.2 eV too high.", "Energies are from the Fermi level, and states are counted down to −12 eV, or −17 for W 5d and Zn 3d. A shell may have gaps between its marks, so its centre is a mean and needn't be a level. Weight in a distant band can pull a mark far out, and the centre too.", "Densities of states are of both spins, and are converged to about 5%, except beside narrow peaks and in dips. Those at the Fermi level are averaged over about 0.1 eV, so beside a steep edge they take in its tail.", "The rest of the states lies in shells that aren't named, such as most elements' outer s, or in no orbital, as between the atoms. Most metals' empty p shells aren't projected on, so their neighbours' counts and shares take in part of that weight.", "These states are calculated without spin–orbit coupling, which would split W 5d.", "The remaining notes are on the crystal's structure and ground state.", "r²SCAN can give a metal moments that are too large, or that the real one lacks, and can choose the wrong order."], "structure": {"cell": {"a": 4.989, "c": 7.021}, "sites": [["W", "1a", 0, 0, 0], ["Ni", "1b", 0, 0, 0.5], ["Ni", "1d", 0.5, 0.5, 0.5], ["Ni", "2e", 0, 0.5, 0.5], ["Ni", "2f", 0, 0.5, 0], ["Ni", "8r", 0.2498, 0.2498, 0.2551], ["Zn", "1c", 0.5, 0.5, 0]], "relaxed_in": "r²SCAN", "starting_structure": "a calculated one from the Alexandria database"}, "values": {"filled_shells": {"W 5d": {"electrons_per_atom": 5.1, "centre_eV": -3.75, "lower_mark_eV": -5.5, "upper_mark_eV": -1.0}, "Ni 3d": {"electrons_per_atom": 8.8, "centre_eV": -2.22, "lower_mark_eV": -4.2, "upper_mark_eV": -0.7}, "Zn 3d": {"electrons_per_atom": 10.0, "centre_eV": -7.36, "lower_mark_eV": -7.5, "upper_mark_eV": -6.5}}, "states_at_the_fermi_level_per_eV_per_atom": 0.92, "mean_states_per_eV_per_atom_in_ranges_from_the_fermi_level": {"−1.5 to 0 eV": 1.78, "−0.3 to 0 eV": 1.02, "0 to 0.3 eV": 0.96, "0 to 1.5 eV": 0.66}, "shares_at_the_fermi_level_percent": {"Ni 3d": 89, "W 5d": 4, "the rest": 6}, "states_at_the_fermi_level_per_eV_per_atom_of_its_element": {"W 5d": 0.6, "Ni 3d": 0.94, "Zn 3d": 0.007}}, "ground_state": {"method": "r²SCAN", "program": "our DFT code", "energy_above_hull_meV_per_atom": 41, "magnetic_order": "ferromagnetic"}, "notes_on_the_results": {"notes": ["Within 1.5 eV of the Fermi level the density of states, per eV and atom and averaged over about 0.1 eV, is highest (2.72) at −1.05 eV. Within 1.5 eV of the Fermi level it is lowest (0.42) at the upper end of that range."]}, "run_times": {"this_property": ["Our DFT code, r²SCAN single point with density of states (16 atoms, 245 k-points, 1,690-point k-mesh for the density of states, spin-polarised): 54 s on 16 vCPUs (AMD EPYC)."]}}